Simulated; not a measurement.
{"formula": "Ca2Pd5Au12", "space_group": "R-3m", "property": "optical response and colour of a metal", "method": {"name": "r²SCAN", "program": "dft", "known_error": "In our tests on 21 metals, its reflectance near 633 nm missed the measured one by 4 percentage points in the median, but by 19 to 28 in copper, TiN and AuAl₂, and in an earlier test by 38 in VN."}, "notes": ["The spectrum is that of independent particles, without local fields or spin–orbit coupling. The free electrons' damping isn't calculated, but taken as 0.1 eV. The transitions between bands are smeared by 0.1 eV, and their lifetimes, which would smooth peaks and dips, are left out.", "A reflectance is a flat surface's at normal incidence, and the colour is that of its mirror reflection in daylight. They and ε are means over polarisations. The film is free-standing and has that mean ε, and the sunlight is AM1.5G. The sphere is far smaller than the wavelength, and a value for a range is a mean over photon energy.", "r²SCAN puts the filled d bands of Au too high, so any transitions from them begin too low, in a true metal by some tenths of an eV.", "The lowest plasmon is taken as the first energy at which ε₁ rises through zero with an ε₂ under 2, or under 5 if that zero is sharp."], "structure": {"cell": {"a": 9.44, "c": 13.825}, "sites": [["Ca", "6c", 0, 0, 0.3242], ["Pd", "6c", 0, 0, 0.1006], ["Pd", "9d", 0.5, 0, 0.5], ["Au", "18f", 0.303, 0, 0], ["Au", "18h", 0.1662, 0.8338, 0.1811]], "relaxed_in": "r²SCAN", "starting_structure": "a calculated one from the Alexandria database"}, "values": {"unscreened_plasma_energy_of_free_electrons_eV": 4.52, "least_unscreened_plasma_energy_over_polarisations_eV": 4.06, "polarisation_of_plasmon_and_onset": "along c", "lowest_plasmon_eV": null, "interband_onset_eV": null, "reflectance_percent": {"450 nm": 53, "550 nm": 53, "633 nm": 58, "650 nm": 58}, "permittivity_at_633_nm": {"ε1": -5.0, "ε2": 17}, "interband_ε2": {"0.5 eV": 53, "0.75 eV": 25, "1 eV": 23, "1.25 eV": 24, "1.5 eV": 23, "2 eV": 16, "3 eV": 12, "5 eV": 4.3}, "plasmonic_quality_−ε1/ε2_at_633_nm": 0.29, "colour_CIELAB": {"L*": 78, "a*": 3, "b*": 2, "C*": 3}, "sunlight_absorbed_by_an_opaque_piece_percent": 39, "daylight_through_a_10_nm_film_percent": 29, "width_of_hyperbolic_range_eV": 0.0, "absorption_of_a_small_sphere_in_water_um2_per_um3": {"400 to 700 nm": 19, "700 to 1350 nm": 5.9}, "mean_interband_ε2_from_800_to_2500_nm": 26}, "ground_state": {"method": "r²SCAN", "program": "dft", "energy_above_hull_meV_per_atom": 29, "magnetic_order": "none"}, "notes_on_the_results": {"notes": ["The free electrons' plasma energy is 4.52 eV (4.1 across c and 5.3 along c). The plasmon is given for light polarised along c, where the crystal conducts best. That polarisation's ε₁ first rises through zero at 6.36 eV, but with an ε₂ of 3.3 that is too damped to count as a plasmon. With such a loss a zero counts only if its width is under a fifth of its energy, and this one's width is more than that energy. That polarisation has no plasmon up to 24 eV.", "For light polarised along c, the ε₂ of the transitions between bands is already over 1 at 0.3 eV, the lowest energy that is looked at, so no onset is given.", "The absorption of a small sphere of it in water has no strong, clear peak between 0.5 and 5 eV, but rises to 103 μm² per μm³ by 5 eV. The sphere's plasmon needs ε₁ near −3.5 and a small ε₂.", "From 6.49 eV to 6.97 eV, ε₁ is negative for one polarisation and positive for another, and that is the widest of several such stretches. But to count as hyperbolic it has to be larger in size than ε₂ in both, and no such range is 0.05 eV wide. Within that stretch it comes nearest at 6.68 eV, where ε is 0.34 + 3.2i across c and −0.23 + 3.2i along c."]}, "run_times": {"this_property": ["r²SCAN single point with independent-particle optics (19 atoms, 175 k-points, 308 bands, k·p interpolation between the k-points): 7.0 min on 4 vCPUs (Intel Xeon)."]}}